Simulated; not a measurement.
{"subject": "Diffusion of S in place of Mo, with one Mo vacancy, along the (211) twin boundary of MoSi2 (C11b)", "series": ["Vacancies, alone or with a guest, diffusing along the (211) twin boundary of MoSi2 (C11b), in which the moving element changes", "Diffusion of S in place of Mo, with one Mo vacancy, along grain boundaries of MoSi2 (C11b), in which the boundary changes"], "method": "Plane-wave PAW r²SCAN, at a cutoff of 450 eV, with no spin–orbit coupling, zero-point energy, tunnelling or entropy. The periodic cell has 162 sites and one defect, 8.4 Å from its images. Its size is fixed, as are the atoms at its second boundary, 12.9 Å away. The perfect crystal's cell has 81 sites, and meshes that are about as dense. The perfect crystal's lowest form was also relaxed in r²SCAN in a cell of 432 sites. That changes its lowest energy by -0.06 eV in r²SCAN, -0.06 eV in PBEsol and -0.07 eV in RPBE, and the segregation energies count from there. The perfect crystal's barriers are still the smaller cell's. A learned potential proposed the defect's forms and the hops between them, some of several atoms at once, within about 4.5 Å of the boundary. An optimiser of ours then relaxed on r²SCAN's forces the forms that might be lowest, and the forms and saddles of the lowest routes, aiming at 0.03 eV/Å, on 4 k-points and with a Gaussian smearing of 0.25 eV. Those runs had no spin. It passed by those of the host's hops that the potential, corrected by the case's DFT results, put about 0.3 eV or more under their route's top. For some lesser hop it found only a path that stays under the route's top, and no saddle. Hops in which atoms pass from site to site in a ring round the cell, or that take an antisite about half its width from the rest of the defect, were left out. Each relaxed hop was traced from end to end, in steps that move no atom by more than about 1 Å, so a short one may have no points but its ends and its top. No frequencies were calculated. Each energy is a single point on 27 k-points, with a search for lower electronic states, extrapolated from a smearing of 0.15 eV. There the program solves a few k-points and interpolates to the rest, and the search's trials take a coarser mesh. The other methods are such single points on r²SCAN's deciding structures, on 27 k-points, scaled to their own volume of MoSi2: PBEsol (300 eV, lengths × 0.9978) and RPBE (300 eV, lengths × 1.0101). Lengths, charges and moments are r²SCAN's. A route is a chain of hops that carries S on without end, at least partly along the named direction, and its migration barrier is its highest point over that defect's lowest form. A guest and its vacancy or extra atom travel together, within about half the cell's width, so routes on which they part are left out. Of the host's atoms only Mo was sent from site to site, so forms and routes with antisites weren't sought, though any that turned up count. They could raise or lower the barrier. Each migration barrier counts from the lowest state in its own cell, so where the boundary binds the mover it can have a higher one than the crystal and still carry more.", "known_errors": "In random cases without a gap, a second search, twice as hard and on another potential, changed the easiest direction's value by 0.03 eV on average (2% of the mean value), and by over 0.1 eV in 4 of 32, and the other direction's by 0.02 eV on average (1% of the mean value), and by over 0.1 eV in 3 of 32. In tests, mostly of metals' grain boundaries, a new search in a cell of about twice the area changed the easiest direction's value by 0.15 eV on average (8% of the mean value), and by over 0.1 eV in 7 of 12, and the other direction's by 0.13 eV on average (6% of the mean value), and by over 0.1 eV in 3 of 11. One ordered boundary or interface at 0 K isn't a real one, which is more disordered and has many routes. In MoSi2 and WSi2 a defect's energy can converge slowly with the cell's size. So a weak binding's sign may differ at a lower coverage. ", "lab_check": "Too few measurements could be compared to pass or fail our migration barriers in conducting compounds. The mean error of r²SCAN was 1.56 eV for 3 loosely measured activation energies of guests in films of TiN (205% of their size, with all of ours too high). Such measurements disagree widely, and a film may have open gaps between its grains.", "clean_boundary": {"method": "r²SCAN", "crystal": "C11b", "disorientation_deg": 42.11, "energy_J_m2": 1.551, "excess_volume_A": 0.22, "work_of_separation_J_m2": 3.24, "roomiest_hole_radius_A": 2.23, "roomiest_hole_radius_in_the_bulk_A": 1.73, "repeat_in_coincidence_cells": 1, "found_by": "A search of 886 trials on interatomic potentials, ranked by the learned PET-MAD, varied the grains' slide, the boundary's number of atoms and its repeat, at the crystal's composition. r²SCAN relaxed the lowest candidates, and this is the lowest of those that ended soundly, or the simplest that ties with it."}, "doubts": ["Some of these results are doubtful; see the notes after them."], "in_the_perfect_crystal": [{"defect": "S in place of Mo, with one Mo vacancy", "searched": {"PET-MAD": {"starts": 20, "forms": 23, "paths": 184}, "r²SCAN": {"forms": 2, "paths": 1, "further_tops_looked_at": 2}}, "forms": [{"form": "A", "S": {"neighbours_A": {"Si": [2.27, 2.27, 2.27, 2.27]}, "next_atom_beyond_those_A": 2.93, "Voronoi_volume_A3": 15.8, "from_the_nearest_Mo_site_A": 1.17, "Bader_charge_e": -1.57}, "emptiest_Mo_site_before_it_was_emptied": {"neighbours_A": {"Si": [2.6, 2.6, 2.6, 2.6, 2.6, 2.6, 2.6, 2.6, 2.62, 2.62], "Mo": [3.2, 3.2, 3.2, 3.2]}, "next_atom_beyond_those_A": 4.14, "Voronoi_volume_A3": 13.3}, "nearest_atom_to_that_site_now_A": 2.03, "S_to_that_A": 2.03, "over_the_lowest_form_eV": {"r²SCAN": 0.0}}, {"form": "B", "S": {"neighbours_A": {"Si": [2.18, 2.18]}, "next_atom_beyond_those_A": 2.62, "Voronoi_volume_A3": 14.4, "from_the_nearest_Mo_site_A": 0.87, "Bader_charge_e": -1.36}, "emptiest_Mo_site_before_it_was_emptied": {"neighbours_A": {"Si": [2.6, 2.6, 2.6, 2.6, 2.6, 2.6, 2.6, 2.6, 2.62, 2.62], "Mo": [3.2, 3.2, 3.2, 3.2]}, "next_atom_beyond_those_A": 4.14, "Voronoi_volume_A3": 13.3}, "nearest_atom_to_that_site_now_A": 2.33, "S_to_that_A": 4.56, "over_the_lowest_form_eV": {"r²SCAN": 1.19}}], "main_hops": [{"hop": 1, "between_forms": ["B", "A"], "atoms_that_move_A": [["Mo", 3.26], ["S", 1.5]], "S_at_the_top": {"neighbours_A": {"Si": [2.2, 2.23, 2.29, 2.5], "Mo": [2.37]}, "next_atom_beyond_those_A": 3.11, "Voronoi_volume_A3": 15.0, "Bader_charge_e": -1.49}, "top_over_its_two_ends_eV": {"r²SCAN": [4.26, 5.44]}, "top_over_the_lowest_form_eV": {"r²SCAN": 5.44}}], "lowest_route_in_any_direction": {"hops_in_a_repeat": 13, "repeat_A": 3.2, "highest_hop": 1, "migration_barrier_eV": {"r²SCAN": 5.44, "PBEsol": 5.37, "RPBE": 5.03}}}], "at_the_boundary": [{"defect": "S in place of Mo, with one Mo vacancy", "searched": {"PET-MAD": {"starts": 86, "forms": 215, "paths": 1131}, "r²SCAN": {"forms": 48, "paths": 23, "further_tops_looked_at": 30}}, "forms": [{"form": "A", "S": {"height_A": 0.8, "neighbours_A": {"Si": [2.19, 2.35], "Mo": [2.37, 2.43]}, "next_atom_beyond_those_A": 3.28, "Voronoi_volume_A3": 17.5, "from_the_nearest_Mo_site_A": 2.15, "Bader_charge_e": -1.22}, "emptiest_Mo_site_before_it_was_emptied": {"height_A": 1.56, "neighbours_A": {"Si": [2.49, 2.55, 2.58, 2.59, 2.61, 2.61, 2.61, 2.62, 2.64]}, "next_atom_beyond_those_A": 3.13, "Voronoi_volume_A3": 14.0}, "nearest_atom_to_that_site_now_A": 1.02, "S_to_that_A": 3.79, "host_atoms_well_off_their_sites": 1, "over_the_lowest_form_eV": {"r²SCAN": 0.0}}, {"form": "B", "S": {"height_A": 1.62, "neighbours_A": {"Si": [2.24, 2.66, 2.76], "Mo": [2.43, 2.61]}, "next_atom_beyond_those_A": 2.95, "Voronoi_volume_A3": 16.3, "from_the_nearest_Mo_site_A": 1.46, "Bader_charge_e": -1.07}, "emptiest_Mo_site_before_it_was_emptied": {"height_A": 1.56, "neighbours_A": {"Si": [2.49, 2.55, 2.58, 2.59, 2.61, 2.61, 2.61, 2.62, 2.64]}, "next_atom_beyond_those_A": 3.13, "Voronoi_volume_A3": 14.0}, "nearest_atom_to_that_site_now_A": 1.8, "S_to_that_A": 4.42, "host_atoms_well_off_their_sites": 1, "over_the_lowest_form_eV": {"r²SCAN": 1.07}}, {"form": "C", "S": {"height_A": 1.21, "neighbours_A": {"Si": [2.16], "Mo": [2.32, 2.46]}, "next_atom_beyond_those_A": 2.81, "Voronoi_volume_A3": 17.0, "from_the_nearest_Mo_site_A": 1.78, "Bader_charge_e": -1.13}, "antisites": ["Si on Mo, 4.5 Å from the empty site"], "atoms_between_sites": ["Mo", "S", "Si", "Si"], "element_of_the_empty_site": "Mo", "emptiest_Mo_site_before_it_was_emptied": {"height_A": 1.56, "neighbours_A": {"Si": [2.49, 2.55, 2.58, 2.59, 2.61, 2.61, 2.61, 2.62, 2.64]}, "next_atom_beyond_those_A": 3.13, "Voronoi_volume_A3": 14.0}, "nearest_atom_to_that_site_now_A": 0.44, "S_to_that_A": 4.28, "host_atoms_well_off_their_sites": 2, "over_the_lowest_form_eV": {"r²SCAN": 2.99}}, {"form": "D", "S": {"height_A": 0.51, "neighbours_A": {"Si": [2.21, 2.45, 2.47, 2.53], "Mo": [2.46, 2.51]}, "next_atom_beyond_those_A": 2.89, "Voronoi_volume_A3": 14.1, "from_the_nearest_Mo_site_A": 0.94, "Bader_charge_e": -1.28}, "emptiest_Mo_site_before_it_was_emptied": {"height_A": 2.94, "neighbours_A": {"Si": [2.47, 2.56, 2.58, 2.59, 2.59, 2.61, 2.62, 2.62, 2.63]}, "next_atom_beyond_those_A": 3.18, "Voronoi_volume_A3": 13.7}, "nearest_atom_to_that_site_now_A": 1.39, "S_to_that_A": 3.51, "host_atoms_well_off_their_sites": 3, "over_the_lowest_form_eV": {"r²SCAN": 3.36}}], "main_hops": [{"hop": 1, "between_forms": ["A", "D"], "atoms_that_move_A": [["Mo", 2.7], ["S", 1.93], ["Si", 1.12], ["Si", 0.86], ["Si", 0.83]], "S_at_the_top": {"height_A": 0.37, "neighbours_A": {"Si": [2.25, 2.42, 2.44, 2.8], "Mo": [2.5, 2.63]}, "next_atom_beyond_those_A": 3.0, "Voronoi_volume_A3": 15.4, "Bader_charge_e": -1.25}, "top_over_its_two_ends_eV": {"r²SCAN": [4.12, 0.76]}, "top_over_the_lowest_form_eV": {"r²SCAN": 4.12}}, {"hop": 2, "between_forms": ["one that isn't listed", "one that isn't listed"], "atoms_that_move_A": [["Mo", 2.63], ["Si", 1.67], ["Si", 1.57], ["Si", 1.32]], "Mo_at_the_top": {"height_A": 0.62, "neighbours_A": {"Si": [2.4, 2.45, 2.58, 2.63, 2.64, 2.68, 2.74], "Mo": [2.72]}, "next_atom_beyond_those_A": 3.32, "Voronoi_volume_A3": 16.2}, "top_over_the_lowest_form_eV": {"r²SCAN": 4.3}}, {"hop": 3, "between_forms": ["C", "B"], "atoms_that_move_A": [["Mo", 2.22], ["Si", 1.96]], "Mo_at_the_top": {"height_A": 0.72, "neighbours_A": {"S": [2.37], "Si": [2.48, 2.51, 2.57, 2.63, 2.65, 2.69, 2.95, 2.99, 3.1]}, "next_atom_beyond_those_A": 3.43, "Voronoi_volume_A3": 15.1, "Bader_charge_e": 0.43}, "top_over_its_two_ends_eV": {"r²SCAN": [1.42, 3.34]}, "top_over_the_lowest_form_eV": {"r²SCAN": 4.41}}], "lowest_route_along_[1-20]": {"highest_hop": 3, "migration_barrier_eV": {"r²SCAN": 4.41, "PBEsol": 3.89, "RPBE": 3.93}}, "lowest_route_along_[21-5]": {"highest_hop": 3, "migration_barrier_eV": {"r²SCAN": 4.41, "PBEsol": 3.89, "RPBE": 3.93}}}], "result": {"in the perfect crystal": {"migration_barrier_eV": {"r²SCAN": 5.44, "PBEsol": 5.37, "RPBE": 5.03}}, "along [1-20]": {"migration_barrier_eV": {"r²SCAN": 4.41, "PBEsol": 3.89, "RPBE": 3.93}}, "along [21-5]": {"migration_barrier_eV": {"r²SCAN": 4.41, "PBEsol": 3.89, "RPBE": 3.93}}, "segregation_energy_eV_negative_if_bound": {"r²SCAN": -3.26, "PBEsol": -2.75, "RPBE": -2.76}, "easiest_top_over_the_lowest_state_in_the_perfect_crystal_eV": {"r²SCAN": 1.15, "PBEsol": 1.14, "RPBE": 1.17}, "easiest_direction_less_the_perfect_crystal_eV": {"r²SCAN": -1.03, "PBEsol": -1.47, "RPBE": -1.11}, "agreement": "The methods agree on the sign. In r²SCAN, PBEsol and RPBE the migration barrier is lower along the boundary. They span 0.44 eV, or 30% of the largest.", "with_the_segregation_energy_counted": {"about": "That difference plus the segregation energy is the change in the activation energy of the flux that this defect carries, while it's dilute and in equilibrium with the perfect crystal. A strongly bound one soon fills its sites, and then gains less. Another defect may carry more.", "easiest_direction_less_the_perfect_crystal_eV": {"r²SCAN": -4.29, "PBEsol": -4.22, "RPBE": -3.87}, "agreement": "The methods agree on the sign. In r²SCAN, PBEsol and RPBE that flux has a lower activation energy along the boundary. They span 0.42 eV, or 10% of the largest."}, "log10_rates": {"about": "The common logarithm of (kT/h) exp(−E/kT), per second, with that migration barrier as E. The prefactor is assumed, and entropies and correlation are left out, so it may be off by a few powers of ten. It's for a defect that is already there.", "at_100_C": {"easiest direction": {"r²SCAN": -46.7, "PBEsol": -39.6, "RPBE": -40.2, "spread": 7.1}, "perfect crystal": {"r²SCAN": -60.6, "PBEsol": -59.6, "RPBE": -55.0, "spread": 5.6}}, "at_400_C": {"easiest direction": {"r²SCAN": -19.9, "PBEsol": -16.0, "RPBE": -16.3, "spread": 3.9}, "perfect crystal": {"r²SCAN": -27.6, "PBEsol": -27.1, "RPBE": -24.5, "spread": 3.1}}}}, "structures": {"of": "S in place of Mo, with one Mo vacancy, at the boundary, relaxed in r²SCAN", "cell_A": [[9.3072, 3.9741, 0.0], [-2.8638, 7.9482, 0.0], [0.0, 0.0, 25.7905]], "boundary_at_z_A": 12.9, "symbols": "Si Si Si Si Si Si Si Si Si Si Si Si Si Si Si Si Si Si Mo Mo Mo Mo Mo Mo Mo Mo Mo Si Si Si Si Si Si Si Si Si Si Si Si Si Si Si Si Si Si Si Si Si Si Si Si Si Si Si Si Si Si Si Si Si Si Si Si Si Si Si Si Si Si Si Si Si Si Si Si Si Si Si Si Si Si Si Si Si Si Si Si Si Si Si Si Si Si Si Si Si Si Si Si Si Si Si Si Si Si Si Si Si Si Si Si Si Si Si Si Si Si Mo Mo Mo Mo Mo Mo Mo Mo Mo Mo Mo Mo Mo Mo Mo Mo Mo Mo Mo Mo Mo Mo Mo Mo Mo Mo Mo Mo Mo Mo Mo Mo Mo Mo Mo Mo Mo Mo Mo Mo Mo Mo Mo S", "lowest_form_A": [[2.42, 1.41, 0.0], [4.62, 0.12, 0.0], [4.27, -2.28, 1.23], [1.44, 0.48, 1.99], [1.44, 0.48, 23.8], [4.27, -2.28, 24.56], [4.56, 5.38, 0.0], [6.77, 4.1, 0.0], [6.42, 1.69, 1.23], [3.59, 4.45, 1.99], [3.59, 4.45, 23.8], [6.42, 1.69, 24.56], [6.71, 9.36, 0.0], [8.92, 8.07, 0.0], [8.56, 5.66, 1.23], [5.74, 8.43, 1.99], [5.74, 8.43, 23.8], [8.56, 5.66, 24.56], [2.23, -1.09, 0.0], [6.46, -0.9, 1.56], [6.46, -0.9, 24.23], [4.38, 2.89, 0.0], [8.61, 3.08, 1.56], [8.61, 3.08, 24.23], [6.52, 6.86, 0.0], [10.75, 7.05, 1.56], [10.75, 7.05, 24.23], [3.61, 1.92, 2.44], [5.7, 0.74, 3.42], [5.73, -1.78, 3.83], [2.85, 1.02, 4.82], [2.87, -1.51, 5.24], [5.0, -2.69, 6.19], [2.14, 2.72, 6.67], [4.28, 1.55, 7.59], [4.27, -1.01, 8.07], [1.4, 1.83, 9.02], [1.41, -0.74, 9.45], [3.48, -1.91, 10.42], [5.67, -0.27, 10.96], [3.7, 4.37, 11.59], [5.03, -1.96, 12.39], [2.81, -0.36, 13.65], [2.87, 2.29, 14.16], [5.72, -0.5, 14.85], [3.61, -1.97, 15.4], [1.43, -0.78, 16.36], [1.41, 1.78, 16.77], [4.31, -1.03, 17.74], [4.31, 1.5, 18.21], [2.15, 2.69, 19.14], [5.01, -2.72, 19.6], [2.87, -1.53, 20.55], [2.86, 1.01, 20.98], [5.74, -1.8, 21.96], [5.7, 0.73, 22.38], [3.62, 1.92, 23.36], [5.76, 5.9, 2.44], [7.85, 4.72, 3.41], [7.88, 2.19, 3.84], [5.0, 4.99, 4.82], [5.02, 2.46, 5.23], [7.15, 1.27, 6.2], [4.29, 6.69, 6.65], [6.43, 5.51, 7.61], [6.44, 2.96, 8.04], [3.56, 5.76, 8.96], [3.5, 3.22, 9.49], [5.72, 2.08, 10.33], [7.88, 3.49, 10.98], [5.34, 6.37, 11.7], [6.77, 2.36, 12.91], [4.95, 3.67, 13.49], [5.01, 6.26, 14.06], [7.9, 3.46, 14.87], [5.7, 1.97, 15.32], [3.59, 3.19, 16.39], [3.57, 5.75, 16.75], [6.45, 2.94, 17.71], [6.44, 5.48, 18.19], [4.3, 6.67, 19.12], [7.16, 1.25, 19.59], [5.03, 2.44, 20.56], [5.01, 4.98, 20.98], [7.88, 2.18, 21.95], [7.85, 4.71, 22.37], [5.76, 5.89, 23.36], [7.91, 9.87, 2.44], [9.99, 8.69, 3.42], [10.03, 6.16, 3.84], [7.15, 8.97, 4.82], [7.16, 6.43, 5.24], [9.3, 5.25, 6.21], [6.43, 10.66, 6.66], [8.56, 9.49, 7.62], [8.57, 6.94, 8.06], [5.71, 9.75, 9.03], [5.73, 7.21, 9.43], [7.88, 6.06, 10.42], [10.04, 7.52, 10.87], [7.18, 10.26, 11.67], [9.09, 6.57, 12.88], [6.9, 7.84, 12.98], [7.15, 10.23, 14.11], [10.01, 7.46, 14.91], [7.84, 6.01, 15.36], [5.75, 7.17, 16.33], [5.72, 9.72, 16.77], [8.59, 6.92, 17.73], [8.59, 9.45, 18.18], [6.44, 10.64, 19.12], [9.31, 5.23, 19.59], [7.17, 6.42, 20.55], [7.15, 8.96, 20.97], [10.03, 6.15, 21.95], [10.0, 8.68, 22.37], [7.91, 9.86, 23.35], [3.57, -0.65, 2.94], [0.71, -0.39, 4.32], [5.01, -0.12, 5.74], [2.13, 0.15, 7.13], [6.43, 0.37, 8.56], [0.66, 0.92, 11.28], [3.57, 0.67, 9.86], [0.7, 0.89, 14.5], [3.59, 0.61, 15.87], [6.45, 0.36, 17.26], [2.15, 0.12, 18.65], [5.01, -0.14, 20.06], [0.72, -0.4, 21.47], [3.57, -0.66, 22.86], [5.72, 3.32, 2.93], [2.86, 3.59, 4.32], [7.15, 3.85, 5.74], [4.29, 4.11, 7.13], [8.56, 4.37, 8.55], [5.73, 4.65, 9.94], [7.17, 5.04, 12.94], [2.84, 4.82, 14.51], [5.72, 4.59, 15.81], [8.58, 4.36, 17.24], [4.3, 4.09, 18.66], [7.16, 3.83, 20.05], [2.87, 3.57, 21.47], [5.72, 3.32, 22.86], [7.87, 7.3, 2.94], [5.01, 7.56, 4.32], [9.31, 7.83, 5.75], [6.43, 8.09, 7.12], [10.71, 8.36, 8.52], [7.86, 8.61, 9.91], [5.03, 8.82, 11.29], [9.19, 9.08, 12.96], [5.03, 8.81, 14.52], [7.89, 8.59, 15.87], [10.74, 8.32, 17.27], [6.44, 8.06, 18.66], [9.31, 7.81, 20.06], [5.01, 7.55, 21.47], [7.87, 7.29, 22.85], [2.94, 1.16, 12.09]], "top_of_the_easiest_route_A": [[2.42, 1.41, 0.0], [4.62, 0.12, 0.0], [4.27, -2.28, 1.23], [1.44, 0.48, 1.99], [1.44, 0.48, 23.8], [4.27, -2.28, 24.56], [4.56, 5.38, 0.0], [6.77, 4.1, 0.0], [6.42, 1.69, 1.23], [3.59, 4.45, 1.99], [3.59, 4.45, 23.8], [6.42, 1.69, 24.56], [6.71, 9.36, 0.0], [8.92, 8.07, 0.0], [8.56, 5.66, 1.23], [5.74, 8.43, 1.99], [5.74, 8.43, 23.8], [8.56, 5.66, 24.56], [2.23, -1.09, 0.0], [6.46, -0.9, 1.56], [6.46, -0.9, 24.23], [4.38, 2.89, 0.0], [8.61, 3.08, 1.56], [8.61, 3.08, 24.23], [6.52, 6.86, 0.0], [10.75, 7.05, 1.56], [10.75, 7.05, 24.23], [3.63, 1.92, 2.44], [5.72, 0.75, 3.42], [5.76, -1.78, 3.84], [2.9, 1.03, 4.81], [2.91, -1.51, 5.24], [5.06, -2.69, 6.2], [2.2, 2.73, 6.67], [4.3, 1.52, 7.73], [4.37, -0.97, 8.01], [1.52, 1.84, 8.99], [1.39, -0.8, 9.36], [3.62, -2.08, 10.59], [5.95, -0.39, 10.96], [2.81, 3.67, 12.14], [4.69, -1.33, 12.67], [2.56, -0.22, 13.37], [2.68, 2.28, 14.12], [5.65, -0.46, 14.88], [3.46, -1.92, 15.34], [1.35, -0.78, 16.35], [1.33, 1.77, 16.77], [4.23, -1.03, 17.72], [4.24, 1.51, 18.18], [2.1, 2.7, 19.12], [4.96, -2.72, 19.58], [2.83, -1.53, 20.55], [2.82, 1.01, 20.97], [5.71, -1.8, 21.95], [5.68, 0.73, 22.37], [3.6, 1.92, 23.35], [5.77, 5.9, 2.44], [7.87, 4.72, 3.42], [7.9, 2.19, 3.84], [5.03, 4.99, 4.83], [5.05, 2.46, 5.27], [7.2, 1.27, 6.2], [4.34, 6.68, 6.68], [6.49, 5.51, 7.63], [6.5, 2.96, 8.06], [3.66, 5.72, 9.08], [3.67, 3.25, 9.61], [5.88, 2.06, 10.4], [7.96, 3.48, 11.01], [5.22, 6.31, 11.66], [6.62, 2.21, 12.82], [4.87, 3.76, 13.43], [4.9, 6.28, 14.06], [7.79, 3.42, 14.84], [5.64, 1.98, 15.37], [3.49, 3.19, 16.31], [3.5, 5.75, 16.76], [6.38, 2.94, 17.72], [6.38, 5.47, 18.18], [4.24, 6.67, 19.12], [7.11, 1.25, 19.59], [4.98, 2.44, 20.55], [4.97, 4.98, 20.97], [7.86, 2.18, 21.95], [7.83, 4.7, 22.37], [5.75, 5.89, 23.35], [7.92, 9.87, 2.44], [10.02, 8.69, 3.42], [10.05, 6.17, 3.84], [7.18, 8.97, 4.82], [7.2, 6.44, 5.24], [9.34, 5.26, 6.21], [6.48, 10.66, 6.66], [8.66, 9.5, 7.62], [8.66, 6.94, 8.07], [5.77, 9.74, 9.03], [5.88, 7.2, 9.47], [7.95, 6.0, 10.46], [10.08, 7.42, 10.92], [7.29, 10.24, 11.68], [9.0, 6.51, 12.88], [6.84, 7.77, 13.06], [7.06, 10.19, 14.13], [9.9, 7.45, 14.93], [7.75, 5.98, 15.35], [5.67, 7.16, 16.33], [5.65, 9.71, 16.78], [8.52, 6.91, 17.73], [8.53, 9.45, 18.17], [6.39, 10.64, 19.13], [9.26, 5.22, 19.58], [7.13, 6.41, 20.55], [7.12, 8.95, 20.97], [10.01, 6.15, 21.95], [9.98, 8.68, 22.37], [7.9, 9.86, 23.35], [3.59, -0.65, 2.94], [0.75, -0.38, 4.33], [5.06, -0.11, 5.74], [2.18, 0.15, 7.1], [6.5, 0.37, 8.6], [0.84, 0.85, 11.35], [0.6, 0.87, 14.51], [3.49, 0.62, 15.85], [6.38, 0.36, 17.26], [2.09, 0.12, 18.64], [4.96, -0.14, 20.05], [0.69, -0.4, 21.46], [3.55, -0.66, 22.85], [5.73, 3.33, 2.95], [2.89, 3.59, 4.32], [7.2, 3.86, 5.75], [4.34, 4.11, 7.15], [8.65, 4.38, 8.57], [5.84, 4.64, 9.9], [4.09, 1.56, 12.17], [7.03, 4.99, 12.93], [2.71, 4.88, 14.38], [5.62, 4.57, 15.78], [8.5, 4.34, 17.24], [4.24, 4.09, 18.63], [7.12, 3.83, 20.05], [2.84, 3.57, 21.46], [5.7, 3.31, 22.85], [7.88, 7.3, 2.94], [5.04, 7.56, 4.33], [9.35, 7.84, 5.76], [6.48, 8.09, 7.14], [10.82, 8.4, 8.57], [7.99, 8.62, 9.91], [5.24, 8.82, 11.31], [9.15, 9.04, 12.99], [4.96, 8.8, 14.55], [7.8, 8.57, 15.87], [10.68, 8.32, 17.23], [6.39, 8.06, 18.66], [9.27, 7.81, 20.04], [4.98, 7.54, 21.46], [7.85, 7.29, 22.85], [3.14, 0.15, 10.52]]}, "notes_on_the_results": {"doubts": ["For S in place of Mo, with one Mo vacancy, at the boundary: its route along [1-20] passes a form with an atom on another element's site, and such routes weren't sought systematically.", "For S in place of Mo, with one Mo vacancy, at the boundary: its route along [21-5] passes a form with an atom on another element's site, and such routes weren't sought systematically.", "In the perfect crystal a lone Mo vacancy's lowest route passes through antisites in r²SCAN. Those weren't sought systematically beside the guest, so the guest's barrier may be too high, and its values don't compare with that vacancy's."]}, "run_times": ["search for forms and paths on the learned potential PET-MAD (161 atoms): 6,468 s on 16 vCPUs (Intel Xeon).", "force constants on the learned potential PET-MAD, from which DFT's optimiser starts, 17 runs (161 atoms): 38 to 363 s each on 8 vCPUs (AMD EPYC, Intel Xeon).", "r²SCAN relaxations of forms, paths and saddles in the DFT code, 22 runs (161 atoms): 25 to 244 s each on one H100.", "search for forms and paths on the learned potential PET-MAD, 22 runs (80 to 161 atoms): 2 to 4,247 s each on 8 vCPUs (AMD EPYC, Intel Xeon).", "r²SCAN single point, with a search for lower electronic states, in the DFT code, 9 runs (161 to 432 atoms): 33 to 69 s each on one H100.", "PBEsol stresses of the perfect crystal, for its lattice, in the DFT code (3 atoms): 20 s on 16 vCPUs (AMD EPYC).", "PBEsol single point, with a search for lower electronic states, in the DFT code, 4 runs (161 to 432 atoms): 19 to 35 s each on one H100.", "RPBE stresses of the perfect crystal, for its lattice, in the DFT code (3 atoms): 19 s on 16 vCPUs (AMD EPYC).", "RPBE single point, with a search for lower electronic states, in the DFT code, 4 runs (161 to 432 atoms): 20 to 32 s each on one H100.", "r²SCAN single point, with a search for lower electronic states, in the DFT code (162 atoms): 27 s on one H200.", "PBEsol single point, with a search for lower electronic states, in the DFT code (162 atoms): 14 s on one H200.", "RPBE single point, with a search for lower electronic states, in the DFT code (162 atoms): 22 s on one H200.", "r²SCAN relaxations of forms, paths and saddles in the DFT code, 3 runs (80 atoms): 163 to 992 s each on 8 vCPUs (AMD EPYC 9755).", "r²SCAN single point, with a search for lower electronic states, in the DFT code, 5 runs (80 to 81 atoms): 231 to 409 s each on 8 vCPUs (AMD EPYC, AMD EPYC 9755).", "PBEsol single point, with a search for lower electronic states, in the DFT code, 4 runs (80 to 81 atoms): 78 to 147 s each on 8 vCPUs (AMD EPYC, AMD EPYC 9755, Intel Xeon).", "RPBE single point, with a search for lower electronic states, in the DFT code, 4 runs (80 to 81 atoms): 99 to 165 s each on 8 vCPUs (AMD EPYC, AMD EPYC 9755, Intel Xeon).", "r²SCAN relaxation (80 atoms): 64 s on 8 vCPUs (AMD EPYC 9755).", "rev-vdW-DF2 stresses of the perfect crystal, for its lattice, in the DFT code (3 atoms): 36 s on 16 vCPUs (Intel Xeon).", "rev-vdW-DF2 single point, with a search for lower electronic states, in the DFT code, 2 runs (80 to 81 atoms): 112 to 161 s each on 8 vCPUs (AMD EPYC, AMD EPYC 9755).", "r²SCAN relaxation (431 atoms): 17 s on one H100.", "rev-vdW-DF2 single point, with a search for lower electronic states, in the DFT code, 2 runs (431 to 432 atoms): 21 to 34 s each on one H100."]}